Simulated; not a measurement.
{"formula": "CsMn(SeO4)2", "space_group": "C2/m", "property": "electric field gradients and quadrupole couplings", "method": {"name": "r²SCAN", "program": "dft", "known_error": "In our tests on 74 crystals, none a known magnet or with a U, 83 quadrupole couplings lay typically 10% from the measured ones, but small ones can be far off, and in four salts with nearly degenerate d orbitals Fe's Mössbauer splittings were mostly 1.6 to 3 times too large."}, "notes": ["The gradients are for atoms at rest. Vzz is the tensor's principal value of largest size. A coupling is the size of eQVzz/h, for the isotope's tabulated quadrupole moment Q (Stone, IAEA, INDC(NDS)-0833, 2021). A site's number counts its element's sites in the structure's order.", "The gradients are those of the magnetic state, whose order, uneven filling of the orbitals or slight distortion can give a site a gradient or an asymmetry that the structure's symmetry forbids. Where it makes a site's atoms differ, the largest is given. An NQR line leaves out the hyperfine field of that order, which would split it.", "The remaining notes are on the crystal's structure and ground state.", "r²SCAN can choose the wrong magnetic order, or give one to a crystal that really has none."], "caution": "The crystal's structure or ground state is in some doubt; see the notes after the results.", "structure": {"cell": {"a": 8.845, "b": 5.344, "c": 8.699, "beta": 93.29}, "sites": [["Cs", "2a", 0, 0, 0], ["Mn", "2c", 0, 0, 0.5], ["Se", "4i", 0.3721, 0, 0.6752], ["O", "4i", 0.2402, 0, 0.5377], ["O", "4i", 0.3186, 0, 0.8499], ["O", "8j", 0.014, 0.2502, 0.3401]], "relaxed_in": "r²SCAN", "starting_structure": "a calculated one, made by putting other elements into a structure from the Materials Project or the Crystallography Open Database and relaxing it with the learned potential PET-OMat"}, "values": {"sites": {"Cs": {"Vzz_1e21_V_per_m2": -5.44, "asymmetry": 0.26, "isotope": "133Cs", "quadrupole_coupling_size_MHz": 0.451, "highest_NQR_line_MHz": 0.096}, "Mn": {"Vzz_1e21_V_per_m2": -5.66, "asymmetry": 0.29, "Vzz_axis": "towards a neighbouring O", "isotope": "55Mn", "quadrupole_coupling_size_MHz": 45.2, "highest_NQR_line_MHz": 13.3}, "Se": {"Vzz_1e21_V_per_m2": -6.86, "asymmetry": 0.38}, "O1": {"Vzz_1e21_V_per_m2": 18.6, "asymmetry": 0.14, "isotope": "17O", "quadrupole_coupling_size_MHz": 11.5, "highest_NQR_line_MHz": 3.44}, "O2": {"Vzz_1e21_V_per_m2": 18.1, "asymmetry": 0.02, "isotope": "17O", "quadrupole_coupling_size_MHz": 11.2, "highest_NQR_line_MHz": 3.36}, "O3": {"Vzz_1e21_V_per_m2": 16.6, "asymmetry": 0.35, "isotope": "17O", "quadrupole_coupling_size_MHz": 10.3, "highest_NQR_line_MHz": 3.02}}}, "ground_state": {"method": "r²SCAN", "program": "dft", "energy_above_hull_meV_per_atom": 30, "magnetic_order": "antiferromagnetic"}, "notes_on_the_results": {"notes": ["By Löwdin's projections, Mn's d orbitals hold 4.98 electrons, and dxy + dx²−y² − (dxz + dyz)/2 − dz² is −0.43, with z along the axis of Vzz. These counts move charge from anions to cations, so they compare only between sites with like neighbours, and to about 0.03 electron. A positive imbalance makes Vzz more positive, but uneven p orbitals, which aren't counted, often outweigh it.", "The remaining notes are on the crystal's structure and ground state.", "In rougher runs, whose k-points may differ, another magnetic order lies only 0.4 meV per Mn above the one that is given, and has a gap in r²SCAN that is about 0.3 eV wider.", "Without a U, the gap in r²SCAN of a compound with moments on an open d shell can be several times too narrow."]}, "run_times": {"this_property": ["r²SCAN single point with electric field gradients (24 atoms, 120 k-points, spin-polarised): 28 s on 16 vCPUs (Intel Xeon).", "r²SCAN single point (24 atoms, 120 k-points, spin-polarised): 18 s on 16 vCPUs (AMD EPYC).", "Together these used 12 vCPU-minutes."]}}